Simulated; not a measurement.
{"formula": "Ru2VSi", "space_group": "Fm-3m", "property": "relaxed structure and ground state", "method": {"name": "OFR2", "program": "VASP 6.6.1", "in_general": "The crystal is relaxed with density functional theory in VASP, a plane-wave PAW code, using OFR2, a meta-GGA functional that takes the density's Laplacian in place of the orbitals' kinetic energy, with spin. DFT starts from a learned potential's guess (PET-MAD or PET-OMat) where that lies near the starting structure, and from the starting structure too where the guess goes far. A few collinear magnetic orders are tried wherever a moment survives, and the relaxation keeps the starting symmetry unless such an order lowers it. All this is at 0 K, for perfectly ordered crystals, without zero-point energy, spin–orbit coupling, a Hubbard U or long-range dispersion forces. VASP gives the energies, forces and stresses, and our own optimiser moves the atoms and the cell, with the stress corrected for the finite cutoff. In our tests 14 of 17 magnets with up to four atoms gave a result, for 4 to 38 core-hours each, and most larger ones hadn't after three hours on 16 CPUs. Its stress missed its energy's slope by enough to move the volumes of elemental H, Mn and Fe by 4 to 5%, and its forces on Zr were noisy by up to 0.08 eV/Å. Two elements that it doesn't take here converged in it to energies that seem too low by over 0.1 eV per atom, and a compound could do the same.", "caveats": ["In our tests this functional took one or more elements, which it isn't run on, to energies that seem too low by over 0.1 eV per atom. A compound could do the same."]}, "values": {"volume_Å3_per_atom": 12.71, "density_g_per_cm3": 9.18, "formation_energy_eV_per_atom": -0.565, "band_gap_eV": 0.0, "magnetic_order": "antiferromagnetic", "net_spin_moment_μB_per_formula_unit": 0.0, "largest_atomic_spin_moment_μB": 0.84}, "structure": {"cell": {"a": 5.881}, "sites": [["Ru", "8c", 0.25, 0.25, 0.25], ["V", "4a", 0, 0, 0], ["Si", "4b", 0.5, 0.5, 0.5]], "relaxed_in": "OFR2", "starting_structure": "a calculated one from the Materials Project", "before_relaxation": {"space_group": "Fm-3m", "cell": {"a": 5.907}, "sites": [["Ru", "8c", 0.25, 0.25, 0.25], ["V", "4a", 0, 0, 0], ["Si", "4b", 0.5, 0.5, 0.5]]}}, "notes_on_the_results": {"notes": ["Relaxed Ru₂VSi: space group Fm-3m, 4 atoms in the primitive cell, 12.71 Å³ per atom, 9.18 g/cm³", "Neighbours: Ru has 4 V at 2.55 Å, 4 Si at 2.55 Å and 6 Ru at 2.94 Å. V has 8 Ru at 2.55 Å and 6 Si at 2.94 Å. Si has 8 Ru at 2.55 Å and 6 V at 2.94 Å.", "Formation energy: −0.565 eV per atom, from hcp Ru (space group P6_3/mmc), bcc V (space group Im-3m) and Si (space group Fd-3m).", "Magnetism: undecided, since the lowest states are too close to rank with confidence. One has a net moment of 1.0 μB per formula unit, and the results here are for another, which is antiferromagnetic, with no net moment. Spins are opposed in 2/3 of the V–V pairs at 4.16 Å and in none at 5.88 Å. The spins form alternating (100) layers, 2.9 Å apart. The moments within atomic spheres, whose radii are about 0.4 of each atom's shortest bond and so grow with it, are V ±0.84 μB.", "This is the lowest state found from six collinear starts. On the structure relaxed from parallel spins, rougher runs with fewer k-points give the states these energies in meV per V, by the share of V–V pairs that are opposed: this order (2/3 at 4.16 Å and none at 5.88 Å), −7.8; parallel, 0; 2/3 at 4.16 Å and 1/3 at 5.88 Å, +12.1; half at 4.16 Å and all at 5.88 Å, +12.4. With each relaxed and with the full k-points, this state lies 5.4 meV per V below parallel spins. The list leaves out further states, from +13.6 up.", "Band gap (OFR2): none, so it is a metal. The density of states at the Fermi level, averaged over about 0.1 eV, is 0.54 per eV per atom."]}, "run_times": {"this_calculation": ["The learned potential PET-OMat, first guess at the structure, which DFT may not use (4 atoms): 7 s on 4 vCPUs (Intel Xeon).", "VASP, OFR2 single point, 6 runs (light settings): from 45 s (4 atoms, 8×8×8 k-mesh) to 4.4 min (8 atoms, 256 k-points, spin-polarised) on 4 vCPUs (AMD EPYC), summing to 15 min.", "VASP, OFR2 single point, 3 runs (spin-polarised): from 5.6 min to 7.2 min (both of those: 16 atoms, 128 k-points, light settings) on 16 vCPUs (AMD EPYC), summing to 19 min.", "The learned potential PET-OMat, finite-difference Hessian to precondition DFT's relaxation, 3 runs: from 9 s (4 atoms) to 10 s (8 atoms) on 4 vCPUs (Intel Xeon), summing to 29 s.", "VASP, OFR2 relaxation (4 atoms, 7×7×7 k-mesh, spin-polarised, 3 steps): 6.3 min on 4 vCPUs (AMD EPYC).", "VASP, OFR2 relaxation, 3 runs (spin-polarised): from 8.4 min (4 atoms, 14×14×14 k-mesh, 3 steps) to 12 min (8 atoms, 245 k-points, 4 steps) on 16 vCPUs (AMD EPYC), summing to 29 min.", "VASP, OFR2 single point with band energies (8 atoms, 1,372 k-points, bands at 123 k-points, spin-polarised): 9.5 min on 16 vCPUs (Intel Xeon).", "Together these used 17 vCPU-hours."]}}